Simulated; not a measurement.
{"conductor": "W (bcc)", "boundary": "Σ11 (332)[1-10] symmetric tilt boundary", "disorientation_deg": 50.5, "guest": "B", "series": ["The resistance that guests add to the Σ11 (332)[1-10] symmetric tilt boundary of W (bcc)", "The resistance that B adds to conductors' grain boundaries"], "method": "Landauer transmission at zero bias between two semi-infinite perfect crystals, from plane-wave PAW DFT in our DFT code, in r²SCAN, PBEsol, LAK (the meta-GGA of Lebeda, Aschebrock and Kümmel) and PBEsol+SOC (with spin–orbit coupling), all on one structure. The junction's potential comes from a slab of 73 atoms, with about 15 Å or more of each crystal, k-points that span 38 Å or more, a Gaussian smearing of 0.1 eV and no search for lower electronic states. Each crystal's potential comes from a bulk run of its own. The plane waves fade out smoothly around 330 eV in r²SCAN, 330 eV in PBEsol, 570 eV in LAK and 330 eV in PBEsol+SOC. The conductance per area, G, is averaged over the electrons' energies at 300 K, with the atoms at rest, and is summed over 1,378 inequivalent k-points in r²SCAN, which the program refined. With G₁ and G₂ the perfect crystals' ballistic conductances, the specific resistance is 1/G − (1/G₁ + 1/G₂)/2, a formula that takes the arriving electrons' directions to be randomised. 1 fΩ m² is 10⁻¹⁵ Ω m². Those sizes and methods are of the cell with 4.25 guests per nm². The clean boundary has the same cutoffs, in its own repeat.", "structure_found_by": "The clean boundary is flat, ordered and at 0 K. 6,143 trials on interatomic potentials, ranked by the learned potential PET-MAD, proposed its forms. r²SCAN relaxed the best in a periodic bicrystal, whose boundaries are about 13 Å apart, and this is the lowest that ended soundly, or the simplest that ties with it. It was then set between two perfect crystals at r²SCAN's lattice, which were held at the offset of that bicrystal's grains, and r²SCAN relaxed the 19 Å between them again, in a slab with about 7 Å or more of each. At 1.06 guests per nm², a learned potential proposed the guest's sites, r²SCAN relaxed 6 of them, and the lowest sound one was taken. Each denser cell starts from that site in a smaller repeat, with no new search, so it needn't be the lowest form at its coverage, and whether it would form wasn't calculated. Every cell was relaxed as a bicrystal with guests at one of its two boundaries, whose grains could part and slide, and then between perfect crystals as the clean one was. The guests are an ordered array, and not a random one. The dilute guest had no moment over 0.1 μB, so no cell has spin.", "tests": "On 15 ordered grain boundaries in 11 conductors, 25 Å of each crystal in the slab changed the resistance by at most 0.5%. Relaxing a region about 10 Å thicker around each of those boundaries changed its resistance by at most 2%. As a second code, SIESTA with TBtrans repeated 200 of our smaller ordered boundaries in PBEsol, on the same structures and by the same formula. Of those, 95 had a guest, and 183 were drawn at random. It gave no result on 2 more. Our DFT code's whole resistance differed from SIESTA's by a median 1.3%, and by at most 20%. In seven null tests, in which the guest was the host's own atom in a shaken supercell, the resistance came within 1.5% of the clean boundary's, and our margin for a real change is twice that. Without the refined run, what the guests add in the main method moved by a median 0.2% of the clean boundary's resistance, and by at most 3%, in 51 cells of 19 cases. A null test at copper's coherent twin was then 3.6% off, so without that run the margin is 7% at a boundary that reflects under a tenth.", "lab_check": "We found no usable measurement of what a known amount of an impurity adds to a boundary's resistance. On elemental metals' clean boundaries this method missed its lab check, as in earlier studies, since real polycrystals resisted up to several times as much.", "the_dilute_site": {"about": "In r²SCAN, PBEsol and RPBE, on r²SCAN's structures, scaled to each method's lattice, at a fixed length and at 0 K. A negative energy favours the boundary over the guest's lowest site in the bulk. In 20 tests, twice the area moved such an energy by about 0.04 eV on average (3 to 6% of the mean size), and by 0.2 eV at most. The lab check above isn't of these energies.", "sort": "an added atom", "distance_from_the_boundary's_plane_A": 0.67, "segregation_energy_eV": {"r²SCAN": -2.97, "PBEsol": -2.93, "RPBE": -2.74}}, "by_coverage": [{"guests_per_nm2": 1.06, "guests'_spacing_along_their_rows_and_between_those_A": [10.4, 9.1], "doubts": ["Some of these results are doubtful; see the notes after them."], "results": {"r²SCAN": {"specific_resistance_fOhm_m2": 1.65, "conductance_per_fOhm_m2": 0.3519, "perfect_crystal's_ballistic_conductance_per_fOhm_m2": 0.84, "percent_of_channels_reflected": 58.1, "program's_estimate_of_the_k_sum's_error_in_the_conductance_percent": 0.8}, "PBEsol": {"specific_resistance_fOhm_m2": 1.5, "conductance_per_fOhm_m2": 0.388, "perfect_crystal's_ballistic_conductance_per_fOhm_m2": 0.925, "percent_of_channels_reflected": 58.0, "program's_estimate_of_the_k_sum's_error_in_the_conductance_percent": 0.7}, "LAK": {"specific_resistance_fOhm_m2": 2.05, "conductance_per_fOhm_m2": 0.2933, "perfect_crystal's_ballistic_conductance_per_fOhm_m2": 0.734, "percent_of_channels_reflected": 60.0, "program's_estimate_of_the_k_sum's_error_in_the_conductance_percent": 0.8}, "PBEsol+SOC": {"specific_resistance_fOhm_m2": 1.77, "conductance_per_fOhm_m2": 0.3284, "perfect_crystal's_ballistic_conductance_per_fOhm_m2": 0.787, "percent_of_channels_reflected": 58.3, "program's_estimate_of_the_k_sum's_error_in_the_conductance_percent": 0.9}}, "clean_boundary's_specific_resistance_fOhm_m2": {"r²SCAN": 1.74, "PBEsol": 1.54, "LAK": 2.23, "PBEsol+SOC": 1.97}, "added_resistance_fOhm_m2": {"r²SCAN": -0.09, "PBEsol": -0.04, "LAK": -0.18, "PBEsol+SOC": -0.19}, "added_as_percent_of_the_clean": {"r²SCAN": -5, "PBEsol": -3, "LAK": -8, "PBEsol+SOC": -10}, "agreement": "The change is within our margin of 3% in some of the methods.", "in_r²SCAN": {"guest's_neighbours_within_1.25_times_its_shortest_bonds_A": {"W": [2.15, 2.19, 2.28, 2.28, 2.29, 2.31]}, "widening_over_the_clean_boundary_A": 0.09, "grains'_slide_from_the_start_A": 0.3, "largest_change_in_a_distance_under_3.5_A_from_the_start_A": 0.38, "guest's_Bader_charge_e": -1.06}, "notes_on_the_results": {"doubts": ["The methods differ by more than twofold on what the guest adds, so its size is unsettled.", "In r²SCAN and PBEsol and LAK and PBEsol+SOC this cell or the clean one lacks the second, refined self-consistent run, so their difference is less sure.", "In the transmission's longer slab r²SCAN leaves a force of 0.15 eV/Å on a relaxed atom."]}}, {"guests_per_nm2": 4.25, "guests'_spacing_along_their_rows_and_between_those_A": [4.5, 5.3], "doubts": ["Some of these results are doubtful; see the notes after them."], "results": {"r²SCAN": {"specific_resistance_fOhm_m2": 1.78, "conductance_per_fOhm_m2": 0.3363, "perfect_crystal's_ballistic_conductance_per_fOhm_m2": 0.839, "percent_of_channels_reflected": 59.9, "program's_estimate_of_the_k_sum's_error_in_the_conductance_percent": 0.7}, "PBEsol": {"specific_resistance_fOhm_m2": 1.65, "conductance_per_fOhm_m2": 0.3664, "perfect_crystal's_ballistic_conductance_per_fOhm_m2": 0.924, "percent_of_channels_reflected": 60.3, "program's_estimate_of_the_k_sum's_error_in_the_conductance_percent": 0.7}, "LAK": {"specific_resistance_fOhm_m2": 2.1, "conductance_per_fOhm_m2": 0.2886, "perfect_crystal's_ballistic_conductance_per_fOhm_m2": 0.732, "percent_of_channels_reflected": 60.6, "program's_estimate_of_the_k_sum's_error_in_the_conductance_percent": 0.7}, "PBEsol+SOC": {"specific_resistance_fOhm_m2": 1.86, "conductance_per_fOhm_m2": 0.3194, "perfect_crystal's_ballistic_conductance_per_fOhm_m2": 0.788, "percent_of_channels_reflected": 59.5, "program's_estimate_of_the_k_sum's_error_in_the_conductance_percent": 0.8}}, "clean_boundary's_specific_resistance_fOhm_m2": {"r²SCAN": 1.74, "PBEsol": 1.54, "LAK": 2.23, "PBEsol+SOC": 1.97}, "added_resistance_fOhm_m2": {"r²SCAN": 0.04, "PBEsol": 0.11, "LAK": -0.13, "PBEsol+SOC": -0.1}, "added_as_percent_of_the_clean": {"r²SCAN": 2, "PBEsol": 7, "LAK": -6, "PBEsol+SOC": -5}, "agreement": "The methods disagree on the sign.", "in_r²SCAN": {"guest's_neighbours_within_1.25_times_its_shortest_bonds_A": {"W": [2.18, 2.2, 2.25, 2.26, 2.28, 2.29]}, "widening_over_the_clean_boundary_A": 0.3, "grains'_slide_from_the_start_A": 0.21, "largest_change_in_a_distance_under_3.5_A_from_the_start_A": 0.15, "guest's_Bader_charge_e": -1.11}, "notes_on_the_results": {"doubts": ["The methods differ by more than twofold on what the guest adds, so its size is unsettled.", "In r²SCAN and PBEsol and LAK and PBEsol+SOC this cell or the clean one lacks the second, refined self-consistent run, so their difference is less sure.", "In the transmission's longer slab r²SCAN leaves a force of 0.14 eV/Å on a relaxed atom."]}}], "the_boundary": {"about": "In r²SCAN, for the clean boundary in the periodic bicrystal. A bond joins atoms within 3.83 Å. An atom is disturbed if its neighbours lie, as a root mean square, over a tenth of the shortest bond from their places in either grain.", "lattice_constants_A": [3.169, 3.169, 3.169], "energy_J_m2": 2.578, "excess_volume_A3_per_A2": 0.26, "repeat's_area_A2": 23.6, "the_boundary's_plane_is": "no mirror or glide plane", "disturbed_atoms_per_nm2": 25.5, "net_bonds_missing_per_nm2": 8.5, "shortest_distances_A": {"bicrystal": {"W–W": 2.57}, "bulk": {"W–W": 2.74}}}, "structure_at_4.25_guests_per_nm2": {"guest's_place_among_the_atoms_between_counted_from_0": 14, "repeat_in_the_plane_A": [[4.4816, 0.0, 0.0], [0.0, 5.2552, 0.0]], "lower_crystal": {"fills_the_heights_below_A": 3.516, "vectors_A": [[-4.4816, 0.0, 0.0], [0.0, -5.2552, 0.0], [2.2408, -1.4332, 0.6756]], "atoms_A": [["W", 2.373, 3.935, 6.557]]}, "atoms_between_A": [["W", 2.374, 4.406, 3.857], ["W", 0.133, 2.978, 4.532], ["W", 2.375, 1.544, 5.206], ["W", 0.133, 0.114, 5.878], ["W", 2.374, 3.928, 6.556], ["W", 0.134, 2.501, 7.234], ["W", 2.375, 1.063, 7.913], ["W", 0.135, 4.883, 8.571], ["W", 2.374, 3.453, 9.271], ["W", 0.137, 2.015, 9.913], ["W", 2.376, 0.58, 10.632], ["W", 0.123, 4.411, 11.247], ["W", 2.375, 2.965, 11.944], ["W", 0.108, 1.488, 12.549], ["B", 1.637, 2.416, 13.918], ["W", 0.079, 4.101, 13.919], ["W", 2.282, 0.291, 14.426], ["W", 4.468, 1.673, 15.275], ["W", 2.258, 3.138, 15.901], ["W", 0.014, 4.555, 16.557], ["W", 2.253, 0.729, 17.221], ["W", 0.014, 2.172, 17.93], ["W", 2.259, 3.601, 18.589], ["W", 0.017, 5.035, 19.27], ["W", 2.257, 1.209, 19.94], ["W", 0.018, 2.642, 20.617], ["W", 2.258, 4.071, 21.296], ["W", 0.018, 0.25, 21.965], ["W", 2.259, 1.677, 22.642]], "upper_crystal": {"fills_the_heights_above_A": 22.985, "vectors_A": [[4.4816, 0.0, 0.0], [0.0, 5.2552, 0.0], [-2.2408, 1.4332, 0.6756]], "atoms_A": [["W", 2.259, 1.203, 19.945]]}}, "run_times": ["r²SCAN relaxation between two leads, in our DFT code, 2 runs (48 to 49 atoms): 63 to 168 s each on 16 vCPUs (AMD EPYC, AMD EPYC 9755).", "r²SCAN relaxation of a bicrystal and its third vector, in our DFT code, 2 runs (152 to 153 atoms): 116 to 505 s each on 32 vCPUs (AMD EPYC).", "r²SCAN relaxation between two leads, in our DFT code (189 atoms): 753 s on 32 vCPUs (AMD EPYC 9755).", "r²SCAN transmission in our DFT code (285 atoms): 571 s on one H100.", "PBEsol transmission in our DFT code (285 atoms): 574 s on one H100.", "LAK transmission in our DFT code (285 atoms): 698 s on one H100.", "PBEsol+SOC transmission in our DFT code, 3 runs (72 to 285 atoms): 350 to 4,671 s each on one H100.", "r²SCAN transmission in our DFT code, 2 runs (72 to 73 atoms): 1,272 to 1,672 s each on 16 vCPUs (AMD EPYC).", "PBEsol transmission in our DFT code, 2 runs (72 to 73 atoms): 2,269 to 2,476 s each on 16 vCPUs (AMD EPYC, Intel Xeon 6975P-C).", "LAK transmission in our DFT code, 2 runs (72 to 73 atoms): 1,808 to 3,440 s each on 16 vCPUs (AMD EPYC, AMD EPYC 9755).", "r²SCAN relaxation of a bicrystal and its third vector, in our DFT code, 2 runs (38 to 39 atoms): 97 to 136 s each on 16 vCPUs (AMD EPYC)."]}